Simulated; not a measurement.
{"formula": "Fe5Sn", "space_group": "C2/m", "property": "magnetic ground state among collinear orders", "method": {"name": "r²SCAN", "program": "dft", "known_error": "On metals of V to Ni other than oxides and halides in our tests, it told rightly whether a magnet has a net moment or is an antiferromagnet in 82 of 96, made strong magnets' net moments 14% too large on average, and gave moments to 13 of 22 that have no magnetic order. Its competing phases and elements may have used one too. Put on one zero, their energies agreed within 0.13 meV per atom in nine of ten, but about one magnetic run in fifty ended in another state."}, "notes": ["The moments are spins alone, and a site's is that within a sphere whose radius is about 0.4 of its atom's shortest bond.", "A label such as Fe1 counts that element's sites, in the structure's order.", "The values with spin–orbit coupling rest on a further run, with no atom moved and the spins started along c. All the others leave it out.", "Moments that are too large can reverse the polarisation's sign, as they do in iron.", "r²SCAN puts the magnetic metals Cr, Fe and Co too low in energy beside many of their compounds, so one that has been made can seem unstable, most of all where that element is among its competing phases. r²SCAN puts grey tin, the reference for Sn, about 0.1 eV per atom too far below white tin, the metal (against the real difference in Mehl et al., arXiv:2010.07168). So a metal's formation energy can be about 0.1 eV too high for each Sn atom, as our fit to measured intermetallics also finds, with a wide scatter. That changes its energy above the hull only where elemental Sn is a competing phase.", "In our tests r²SCAN made most magnetic metals' net moments too large, a few by over half. A weak moment can be several times too large, and even a large one may not be real."], "caution": "Some of these results are doubtful; see the notes after them.", "values": {"magnetic_order": "ferromagnetic", "kind_of_order_is_decided_in_this_method": true, "net_moment_μB_per_formula_unit": 12.99, "magnetisation_T": 1.92, "site_moments_μB": {"Fe1": 2.79, "Fe2": 2.64, "Fe3": 2.81, "Sn": -0.08}, "spin_polarisation_at_fermi_level_percent": -28, "with_spin_orbit": {"sizes_of_spin_moments_μB": {"Fe": {"from": 2.65, "to": 2.82}}, "net_spin_moment_μB_per_formula_unit": 13.03}, "without_it_on_the_same_k_points": {"sizes_of_spin_moments_μB": {"Fe": {"from": 2.65, "to": 2.82}}, "net_spin_moment_μB_per_formula_unit": 13.04}, "list_of_orders": [{"order": "parallel spins", "energy_meV_per_magnetic_atom": 0}, {"order": "spins opposed in none of the Fe2–Fe2 pairs at 2.44 Å, none of the Fe2–Fe3 pairs at 2.52 Å, none of the Fe1–Fe2 pairs at 2.52 Å and all of the Fe3–Fe3 pairs at 2.61 Å", "energy_meV_per_magnetic_atom": 132}, {"order": "spins opposed in none of the Fe2–Fe2 pairs at 2.44 Å, half of the Fe2–Fe3 pairs at 2.52 Å, half of the Fe1–Fe2 pairs at 2.52 Å and none of the Fe3–Fe3 pairs at 2.61 Å", "energy_meV_per_magnetic_atom": 162}, {"order": "spins opposed in all of the Fe2–Fe2 pairs at 2.44 Å, all of the Fe2–Fe3 pairs at 2.52 Å, none of the Fe1–Fe2 pairs at 2.52 Å and none of the Fe3–Fe3 pairs at 2.61 Å", "energy_meV_per_magnetic_atom": 267}]}, "structure": {"cell": {"a": 8.914, "b": 4.179, "c": 5.203, "beta": 125.72}, "sites": [["Fe", "2a", 0, 0, 0], ["Fe", "4i", 0.3225, 0, 0.1401], ["Fe", "4i", 0.3449, 0, 0.6675], ["Sn", "2c", 0, 0, 0.5]], "relaxed_in": "r²SCAN", "starting_structure": "a calculated one from the Alexandria database"}, "ground_state": {"method": "r²SCAN", "program": "dft", "energy_above_hull_meV_per_atom": 35}, "notes_on_the_results": {"notes": ["By their coarse meshes of k-points, the list's energies can be several meV off.", "The polarisation is averaged over about 0.1 eV, and is negative since it favours the minority spin.", "This is the lowest state found from 27 collinear starts. The list's distances and energies, per Fe, are from rougher runs with fewer k-points, on the structure relaxed from parallel spins. With the two compared states relaxed and with the full k-points, the best other state lies 118 meV per Fe higher. The list leaves out further states, from +230 up."]}}